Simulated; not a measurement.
{"formula": "CrSnRuO6", "space_group": "P4_2nm", "property": "dielectric response", "method": {"name": "PBEsol+U (U = 2.8 eV on Cr and 3.5 eV on Ru) perturbation theory, at 0 K, in its magnetic order", "program": "dft", "known_error": "In our tests of PBEsol on magnetic insulators, nearly all with a U, the electronic permittivity was typically 17% above the measured one (17 crystals, whose mean errors ran from 5 to 40%), and the static one typically 15% off, mostly too high, and at worst by about 43% (19, many measured at room temperature), but no tested crystal had a moment on a 4d or 5d metal."}, "notes": ["The indices and the reflectance, at normal incidence, hold well below the gap and above the vibrations, and the polarisability is by Clausius and Mossotti's relation. A single permittivity is a mean over directions, and the single index and the reflectance follow from the mean electronic permittivity. The principal indices are listed lowest first, and the birefringence is their spread.", "Tensors have x along a and y in the plane of a and b, and a Born tensor is that of the atom at its site's listed position, with a row for each direction of the field. An element's sites are numbered in the structure's order.", "The listed frequencies are harmonic, at Γ and transverse, with each degenerate set given once. Stability away from Γ wasn't calculated.", "The static permittivity is for a cell that keeps its shape, so it leaves out any part from a piezoelectric strain.", "The values leave out spin–orbit coupling.", "The remaining notes are on the crystal's structure and ground state.", "The magnetic orders were compared without spin–orbit coupling, which is strong on Ru, and can change which is lowest.", "r²SCAN+U can choose the wrong magnetic order, or give one to a crystal that really has none."], "caution": "Some of these results are doubtful; see the notes after them.", "values": {"static_permittivity": 21.2, "electronic_permittivity": 12.1, "ionic_permittivity": 9.12, "refractive_index": 3.47, "principal_refractive_indices": [3.396, 3.513, 3.513], "birefringence": 0.117, "reflectance_below_the_gap": 0.306, "electronic_polarisability_Å3_per_formula_unit": 18.4, "static_permittivity_tensor": [[21.3, 0, 0], [0, 21.3, 0], [0, 0, 20.9]], "electronic_permittivity_tensor": [[12.3, 0, 0], [0, 12.3, 0], [0, 0, 11.5]], "born_charges_e": [{"site": "Cr", "mean": 3.15, "tensor": [[2.74, -0.5, 0], [-0.5, 2.74, 0], [0, 0, 3.97]]}, {"site": "Sn", "mean": 4.89, "tensor": [[4.62, -0.93, 0], [-0.93, 4.62, 0], [0, 0, 5.45]]}, {"site": "Ru", "mean": 6.55, "tensor": [[6.34, -0.61, 0], [-0.61, 6.34, 0], [0, 0, 6.97]]}, {"site": "O1", "mean": -2.54, "tensor": [[-2.11, -1.1, -0.49], [-1.1, -2.11, -0.49], [-0.85, -0.85, -3.4]]}, {"site": "O2", "mean": -2.37, "tensor": [[-2.06, -1.0, 1.18], [-1.0, -2.06, 1.18], [0.14, 0.14, -2.98]]}, {"site": "O3", "mean": -2.39, "tensor": [[-2.67, -1.68, 0.19], [-1.68, -2.67, 0.19], [-0.35, -0.35, -1.82]]}], "infrared_active_frequencies_cm-1": [109, 157, 201, 262, 281, 282, 314, 318, 337, 359, 458, 481, 489, 513, 543, 552, 556, 565, 594, 649, 660, 719], "permittivity_that_each_adds": [0.0, 0.18, 0.87, 0.09, 0.24, 0.05, 0.0, 0.07, 1.98, 0.03, 0.04, 2.73, 0.01, 0.02, 0.01, 0.06, 0.0, 1.57, 1.06, 0.02, 0.08, 0.01], "other_optical_frequencies_cm-1": [113, 176, 205, 252, 262, 312, 323, 350, 366, 538, 545, 608, 657, 678, 742], "highest_polar_longitudinal_frequency_cm-1": 721}, "structure": {"cell": {"a": 4.614, "c": 9.216}, "sites": [["Cr", "2a", 0, 0, 0], ["Sn", "2a", 0, 0, 0.3306], ["Ru", "2a", 0, 0, 0.6644], ["O", "4c", 0.1857, 0.1857, 0.8306], ["O", "4c", 0.1974, 0.1974, 0.506], ["O", "4c", 0.199, 0.199, 0.1598]], "relaxed_in": "r²SCAN+U (U = 1 eV on Cr)", "starting_structure": "a calculated one from the Alexandria database"}, "ground_state": {"method": "r²SCAN+U", "program": "dft", "energy_above_hull_meV_per_atom": 39, "magnetic_order": "ferrimagnetic"}, "notes_on_the_results": {"notes": ["In r²SCAN+U the gap is under 0.3 eV, so the crystal was relaxed again in PBEsol+U, with a U of 2.8 eV on Cr and 3.5 eV on Ru. These results are for that crystal, and the structure that is given is the one from which it began. The new cell is 0.2% smaller, and its gap on the k-mesh is 0.30 eV.", "The k-mesh may be coarse for the vibrations. It wasn't refined further, since a small error in their forces would change the static permittivity by under 4%.", "The least direct gap is only 0.34 eV in PBEsol+U, whose gaps are usually too narrow, so the electronic permittivity and the figures that grow with it may be too large. In our tests r²SCAN's ε∞ was 7% above measurement in GaAs, but 29% in Cu₂O, whose band edge has d states.", "Of the 9.12 that the ions add to the mean permittivity, 2.73 comes from the vibration at 481 cm⁻¹ (kinetic energy 71% O, 14% Cr and 13% Ru), 1.98 from that at 337 cm⁻¹ (43% O, 33% Ru and 18% Cr) and 1.57 from that at 565 cm⁻¹ (92% O). The lowest vibration that adds 0.1 or more is at 157 cm⁻¹ (33% Ru, 32% Cr, 24% O and 11% Sn), and adds 0.18. The polar vibrations' mean frequency, weighted by what each adds and taken over inverse squares, is 354 cm⁻¹.", "The lowest optical vibration's kinetic energy is 69% Sn and 23% Ru, and the highest one's 98% O.", "With so narrow a gap the electronic permittivity can be far off.", "A separate calculation in HSE06, on the structure that is given, gave a mean electronic permittivity of 6.80. HSE06 was usually the nearer to measurement in our tests on magnets, so this record's electronic permittivity and indices may be too high by more than its known error says. But with so narrow a gap HSE06's can be far off too.", "The remaining notes are on the crystal's structure and ground state.", "The crystal has moments on Ru, which has no U, and in our tests on such compounds so narrow a gap in r²SCAN+U was typically a seventh of HSE06's."]}, "run_times": {"this_property": ["PBEsol+U single point, 14 runs (18 atoms, spin-polarised): from 12 s (32 k-points, light settings) to 50 s (256 k-points) on 4 vCPUs (Intel Xeon), summing to 6.1 min.", "PBEsol+U search for the lowest filling of the orbitals, 2 runs (18 atoms, spin-polarised, light settings): 12 s (16 k-points) and 13 s (18 k-points) on 4 vCPUs (Intel Xeon).", "PBEsol+U relaxation (18 atoms, 100 k-points, spin-polarised, 5 steps): 28 s on 16 vCPUs (Intel Xeon).", "PBEsol+U single point with band energies (18 atoms, 192 k-points, bands at 66 k-points, spin-polarised): 23 s on 16 vCPUs (Intel Xeon).", "PBEsol+U single point with band energies (18 atoms, 192 k-points, bands at 15 k-points, spin-polarised): 45 s on 4 vCPUs (Intel Xeon).", "PBEsol+U DFPT Γ-point phonons, permittivity and Born charges with their ground state (18 atoms, 192 k-points, further k-points of its own for the field's response, spin-polarised): 2.5 min on 16 vCPUs (AMD EPYC).", "Together these used 82 vCPU-minutes."]}}